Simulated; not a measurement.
{"formula": "Ba3EuRu2O9", "space_group": "P6_3/mmc", "property": "orbital make-up of the electronic states", "method": {"name": "r²SCAN, with Löwdin's projections of the states", "program": "our DFT code", "known_error": "In our tests on 61 crystals, our DFT code and VASP agreed within 0.05 eV on a centre and 1 point on a share nine times in ten, but another choice of orbitals often changes a share by 10 to 60% of itself, and typically moves a centre by 0.1 eV, or by 0.3 for an early metal's d and 0.7 for a metal's p."}, "notes": ["Our DFT code projects the states on free atoms' orbitals, made orthogonal by Löwdin's method, and our own script averages over energy, so counts and shares are approximate.", "A shell's centre is the mean energy of the middle 80% of its filled states, over all its element's atoms, and its marks are the means around their 10% and 90% points. Its count includes its share of the bonds, so a formally empty shell has one too.", "What a shell has below the lowest energy that is counted, as in the 2s bands of N, O and F, is left out, so its count can be short.", "Energies are from the Fermi level, and states are counted down to −12 eV, or −17 for Ba 5p. A shell may have gaps between its marks, so its centre is a mean and needn't be a level. Weight in a distant band can pull a mark far out, and the centre too.", "Densities of states are of both spins, and are converged to about 5%, except beside narrow peaks and in dips. Those at the Fermi level are averaged over about 0.1 eV, so beside a steep edge they take in its tail.", "The rest of the states lies in shells that aren't named, such as most elements' outer s, or in no orbital, as between the atoms. Most metals' empty p shells aren't projected on, so their neighbours' counts and shares take in part of that weight.", "The empty d shell of Ba is projected on for the shares, and not for the counts.", "The d shells of Ba and Eu are wide enough to take in part of the neighbours' states, so their weight in the filled states and at the Fermi level can be too high.", "These states are calculated without spin–orbit coupling, which would split Ba 5p and Eu 4f.", "The remaining notes are on the crystal's structure and ground state.", "r²SCAN puts Eu's filled 4f levels too high, which narrows the gap of a compound of divalent Eu or closes it, and its volume can be 5% too small. It also binds trivalent Eu too weakly, by about 0.6 eV for each Eu atom beyond its usual error, in our test against measurement.", "Without a U, r²SCAN can turn an insulating oxide or halide with moments into a metal.", "r²SCAN can give a metal moments that are too large, or that the real one lacks, and can choose the wrong order."], "caution": "The crystal's structure or ground state is in some doubt; see the notes after the results.", "structure": {"cell": {"a": 5.938, "c": 14.748}, "sites": [["Ba", "2b", 0, 0, 0.25], ["Ba", "4f", "1/3", "2/3", 0.1025], ["Eu", "2a", 0, 0, 0], ["Ru", "4f", "1/3", "2/3", 0.6619], ["O", "6h", 0.5125, 0.025, 0.25], ["O", "12k", 0.1774, 0.3548, 0.5918]], "relaxed_in": "r²SCAN", "starting_structure": "a calculated one from the Materials Project"}, "values": {"filled_shells": {"Ba 5p": {"electrons_per_atom": 5.9, "centre_eV": -12.68, "lower_mark_eV": -12.9, "upper_mark_eV": -12.0}, "Eu 5d": {"electrons_per_atom": 1.3, "centre_eV": -4.09, "lower_mark_eV": -6.4, "upper_mark_eV": -1.9}, "Eu 4f": {"electrons_per_atom": 6.4, "centre_eV": -0.84, "lower_mark_eV": -1.9, "upper_mark_eV": -0.4}, "Ru 4d": {"electrons_per_atom": 5.6, "centre_eV": -4.84, "lower_mark_eV": -6.7, "upper_mark_eV": -1.0}, "O 2p": {"electrons_per_atom": 4.9, "centre_eV": -3.78, "lower_mark_eV": -6.2, "upper_mark_eV": -2.0}}, "states_at_the_fermi_level_per_eV_per_atom": 0.37, "mean_states_per_eV_per_atom_in_ranges_from_the_fermi_level": {"−1.5 to 0 eV": 0.5, "−0.3 to 0 eV": 0.11, "0 to 0.3 eV": 0.21, "0 to 1.5 eV": 0.27}, "shares_at_the_fermi_level_percent": {"Eu 4f": 68, "Ru 4d": 19, "O 2p": 9, "Ba 5d": 1, "Eu 5d": 1, "the rest": 1}, "states_at_the_fermi_level_per_eV_per_atom_of_its_element": {"Ba 5d": 0.023, "Eu 5d": 0.065, "Eu 4f": 3.75, "Ru 4d": 0.53, "O 2p": 0.054}}, "ground_state": {"method": "r²SCAN", "program": "our DFT code", "energy_above_hull_meV_per_atom": 0, "magnetic_order": "ferrimagnetic", "kind_of_order_is_decided_in_this_method": false}, "notes_on_the_results": {"notes": ["Within 1.5 eV of the Fermi level the density of states, per eV and atom and averaged over about 0.1 eV, is highest (0.90) at −1.00 eV. It stays above half of that from −1.58 to −0.88 eV, which reaches beyond those 1.5 eV. Within 1.5 eV of the Fermi level it is lowest (0.000) at the upper end of that range.", "The remaining notes are on the crystal's structure and ground state.", "Its Eu has a moment of about 6 μB, which marks it as trivalent, or nearly so. The real trivalent ion has no moment in its ground state, since its orbital moment, which is left out here, cancels its spin. r²SCAN also puts its one empty majority-spin 4f level at or just above the Fermi level, which closes any real gap or makes it far too narrow.", "The magnetic order is undecided, since the lowest states are too close to rank with confidence.", "The Ru ions lie on a symmetry axis and, by a rough count from the net moment, may have their d level partly filled, and no run started from a Jahn–Teller distortion that alternates from ion to ion. So r²SCAN could have missed a gap that needs such a distortion, or an order of the orbitals or charges.", "In its magnetic order, a distortion shifts atoms by up to 0.06 Å, which is averaged out in the structure that is given.", "The ground state leaves out spin–orbit coupling, which is strong on Ru, and can change or remove the moments, and with them the order and any gap."]}, "run_times": {"this_property": ["Our DFT code, r²SCAN single point with density of states, 2 runs (30 atoms, 147 k-points, 845-point k-mesh for the density of states, spin-polarised): 7.0 to 7.5 min each on 16 vCPUs (AMD EPYC).", "Of these, the runs added for the analysis of the shells (methods run: r²SCAN) used 2.0 vCPU-hours.", "Of these, the runs added for the analysis of the Fermi level (methods run: r²SCAN) used 1.9 vCPU-hours.", "A calculation may also rest on runs that weren't added for it."]}}